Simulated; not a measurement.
{"formula": "Hf3NiGa2Al3", "space_group": "P-62m", "property": "relaxed structure and formation energy", "method": {"name": "r²SCAN", "program": "dft", "known_error": "On alloys and other crystals with few anions or none in our tests, it missed measured formation enthalpies by 0.05 eV per atom and volumes by 1.5% on average. Its competing phases and elements may have used one too. Put on one zero, their energies agreed within 0.13 meV per atom in nine of ten, but about one magnetic run in fifty ended in another state."}, "notes": ["A learned potential took the relaxation's first steps, and DFT finished it. No distortion of lower symmetry was looked for, except any that an order of spins or orbitals brings, so the crystal may be unstable against one.", "The values with spin–orbit coupling rest on a further run, with no atom moved. All the others leave it out.", "The hull is built from a list of measured and predicted phases of these elements, in the same method. Most of those were relaxed by a learned potential and then loosely by DFT, which in a few left the potential's cell as it was.", "In our tests the cohesive energies of 22 transition metals missed by 0.4 eV per atom on average, and a compound carries its elements' errors in proportion.", "The states at the Fermi level are averaged over about 0.1 eV.", "Our list of phases has no other structure of this formula, so none was compared."], "values": {"formation_energy_eV_per_atom": -0.604, "energy_above_hull_meV_per_atom": 8, "cohesive_energy_eV_per_atom": 5.07, "band_gap_eV": 0.0, "states_at_fermi_level_per_eV_per_atom": 0.62, "unenhanced_sommerfeld_coefficient_mJ_per_K2_per_mol_of_atoms": 1.47, "density_g_per_cm3": 9.12, "volume_Å3_per_atom": 16.47, "magnetic_order": "none", "formation_energy_with_spin_orbit_eV_per_atom": -0.606, "band_gap_with_spin_orbit_eV": 0.0, "states_at_fermi_level_with_spin_orbit_per_eV_per_atom": 0.61, "dimensions_of_bonding": 3, "is_polar": false, "nearest_neighbours_Å": {"Ni–Al": 2.51, "Ga–Al": 2.58, "Hf–Ni": 2.66}, "neighbours": {"Hf": "1 Ni at 2.66 Å, 4 Ga at 2.81 Å, 6 Al (4 at 3.04 and 2 at 3.08 Å) and 4 Hf at 3.48 Å", "Ni": "6 Al at 2.51 Å and 3 Hf at 2.66 Å", "Ga": "3 Al at 2.58 Å and 6 Hf at 2.81 Å", "Al": "2 Ni at 2.51 Å, 2 Ga at 2.58 Å, 2 Al at 2.72 Å and 6 Hf (4 at 3.04 and 2 at 3.08 Å)"}, "shortest_distances_of_other_pairs_Å": {"Ga–Ga": 3.81, "Ni–Ni": 3.93}, "lowest_mixture_of_other_formulas": [{"formula": "Hf6Ni7Al16", "space_group": "Fm-3m", "share_of_atoms": 0.46, "formation_energy_eV_per_atom": -0.652, "structure_is_by_analogy": true}, {"formula": "HfGa", "space_group": "I4_1/amd", "share_of_atoms": 0.254, "formation_energy_eV_per_atom": -0.604, "structure_is_by_analogy": true}, {"formula": "Hf2Ga2Al", "space_group": "Fdd2", "share_of_atoms": 0.238, "formation_energy_eV_per_atom": -0.566, "structure_is_from": "OQMD"}, {"formula": "HfAl2", "space_group": "P6_3/mmc", "share_of_atoms": 0.048, "formation_energy_eV_per_atom": -0.512, "structure_is_from": "the Materials Project"}], "energy_above_that_mixture_meV_per_atom": 8}, "structure": {"cell": {"a": 6.604, "c": 3.925}, "sites": [["Hf", "3f", 0.4026, 0, 0], ["Ni", "1a", 0, 0, 0], ["Ga", "2d", "1/3", "2/3", 0.5], ["Al", "3g", 0.7625, 0, 0.5]], "relaxed_in": "r²SCAN", "before_relaxation": {"source": "a guess, made by putting other elements into another crystal's structure, and relaxing or resizing it with learned potentials", "space_group": "P-62m", "cell": {"a": 6.619, "c": 3.885}, "sites": [["Hf", "3f", 0.3977, 0, 0], ["Ni", "1a", 0, 0, 0], ["Ga", "2d", "1/3", "2/3", 0.5], ["Al", "3g", 0.7613, 0, 0.5]]}}, "notes_on_the_results": {"notes": ["The formation energy is relative to hcp Hf, ferromagnetic fcc Ni, α-Ga and fcc Al.", "The HfGa in the mixture lies 29 meV per atom below a measured form, which is in space group Pbcm (COD 1522450).", "The relaxed crystal is itself among the listed phases, one built by analogy with a form of Hf₃NiCu₂Al₃.", "No lower state came from starting with parallel or opposed spins."]}, "run_times": {"relaxation_and_ground_state": ["The learned potential PET-OMat, first guess at the structure, which DFT may not use (9 atoms): 13 s on 4 vCPUs (AMD EPYC).", "r²SCAN single point, 10 runs: from 13 s (9 atoms, 324 k-points, light settings) to 57 s (18 atoms, 135 k-points, spin-polarised, light settings) on 4 vCPUs (AMD EPYC), summing to 3.8 min.", "r²SCAN single point, 2 runs (18 atoms, spin-polarised, light settings): 34 s (180 k-points) and 34 s (162 k-points) on 16 vCPUs (AMD EPYC).", "r²SCAN relaxation (9 atoms, 360 k-points, 5 steps): 37 s on 4 vCPUs (AMD EPYC).", "r²SCAN single point with band energies (9 atoms, 360 k-points, bands at 144 k-points): 39 s on 4 vCPUs (AMD EPYC).", "r²SCAN single point with density of states (9 atoms, 200 k-points, 1,600-point k-mesh for the density of states): 28 s on 4 vCPUs (AMD EPYC).", "r²SCAN+SOC single point with density of states (9 atoms, 200 k-points, 1,600-point k-mesh for the density of states): 30 s on 16 vCPUs (AMD EPYC).", "Together these used 49 vCPU-minutes."]}}